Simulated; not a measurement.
{"formula": "Zr2Au3Al2", "space_group": "C2/m", "property": "optical response and colour of a metal", "method": {"name": "r²SCAN", "program": "dft", "known_error": "In our tests on 21 metals, its reflectance near 633 nm missed the measured one by 4 percentage points in the median, but by 19 to 28 in copper, TiN and AuAl₂, and in an earlier test by 38 in VN."}, "notes": ["The spectrum is that of independent particles, without local fields or spin–orbit coupling. The free electrons' damping isn't calculated, but taken as 0.1 eV. The transitions between bands are smeared by 0.1 eV, and their lifetimes, which would smooth peaks and dips, are left out.", "A reflectance is a flat surface's at normal incidence, and the colour is that of its mirror reflection in daylight. They and ε are means over polarisations. The film is free-standing and has that mean ε, and the sunlight is AM1.5G. The sphere is far smaller than the wavelength, and a value for a range is a mean over photon energy.", "r²SCAN puts the filled d bands of Au too high, so any transitions from them begin too low, in a true metal by some tenths of an eV.", "The lowest plasmon is taken as the first energy at which ε₁ rises through zero with an ε₂ under 2, or under 5 if that zero is sharp. The strongest peak of energy loss can lie far higher. Over 8 eV ε₁ often grazes zero, so the plasmon can be many eV wide, and another zero could have counted. Its energy hasn't been tested against measurement."], "structure": {"cell": {"a": 10.065, "b": 3.994, "c": 6.953, "beta": 114.57}, "sites": [["Zr", "4i", 0.3509, 0, 0.2094], ["Au", "2a", 0, 0, 0], ["Au", "4i", 0.1203, 0, 0.445], ["Al", "4i", 0.3553, 0, 0.7898]], "relaxed_in": "r²SCAN", "starting_structure": "a calculated one from the Alexandria database"}, "values": {"unscreened_plasma_energy_of_free_electrons_eV": 2.73, "least_unscreened_plasma_energy_over_polarisations_eV": 1.89, "polarisation_of_plasmon_and_onset": "in the direction in which the crystal conducts best", "lowest_plasmon_eV": 13.78, "interband_onset_eV": null, "reflectance_percent": {"450 nm": 52, "550 nm": 55, "633 nm": 56, "650 nm": 56}, "permittivity_at_633_nm": {"ε1": 1.6, "ε2": 24}, "interband_ε2": {"0.5 eV": 41, "0.75 eV": 37, "1 eV": 33, "1.25 eV": 32, "1.5 eV": 33, "2 eV": 24, "3 eV": 13, "5 eV": 10}, "colour_CIELAB": {"L*": 79, "a*": -1, "b*": 2, "C*": 2}, "sunlight_absorbed_by_an_opaque_piece_percent": 44, "daylight_through_a_10_nm_film_percent": 20, "width_of_hyperbolic_range_eV": 0.0, "absorption_of_a_small_sphere_in_water_um2_per_um3": {"400 to 700 nm": 15, "700 to 1350 nm": 4.0}, "mean_interband_ε2_from_800_to_2500_nm": 35}, "ground_state": {"method": "r²SCAN", "program": "dft", "energy_above_hull_meV_per_atom": 69, "magnetic_order": "none"}, "notes_on_the_results": {"notes": ["The free electrons' plasma energy is 2.73 eV (3.6 along b, 2.5 at 14° from a and 1.9 at 10° from c). The plasmon is given for light polarised in the direction in which the crystal conducts best. That polarisation's ε₁ first rises through zero at 0.58 eV, but with an ε₂ of 43 that is too damped to count as a plasmon. The lowest zero that is sharp, or has little loss, is the plasmon at 13.78 eV.", "For light polarised in the direction in which the crystal conducts best, the ε₂ of the transitions between bands is already over 1 at 0.3 eV, the lowest energy that is looked at, so no onset is given. A clear window, in which it stays under 1 just above the plasmon, is looked for only where the plasmon lies under 5 eV.", "At 633 nm, depending on the polarisation, the reflectance runs from 54 to 58%, a contrast of 3 points by the unrounded values.", "The absorption of a small sphere of it in water has no strong, clear peak between 0.5 and 5 eV, but rises to 48 μm² per μm³ by 5 eV. The sphere's plasmon needs ε₁ near −3.5 and a small ε₂.", "From 3.97 eV to 5.33 eV, ε₁ is negative for one polarisation and positive for another, and that is the widest of several such stretches. But to count as hyperbolic it has to be larger in size than ε₂ in both, and no such range is 0.05 eV wide. Within that stretch it comes nearest at 5.08 eV, where ε is −1.7 + 9.3i along a and 1.8 + 10i perpendicular to the ab plane."]}, "run_times": {"this_property": ["r²SCAN single point with independent-particle optics (7 atoms, 480 k-points, 240-point k-mesh for the optics, 92 bands, k·p interpolation between the k-points): 76 s on 4 vCPUs (AMD EPYC)."]}}